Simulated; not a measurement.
{"formula": "HgAsP", "space_group": "Cm", "property": "Bader charges", "method": {"name": "r²SCAN+rVV10, with Bader's analysis of the density", "program": "our DFT code", "known_error": "In our tests on over 100 crystals, our DFT code's and VASP's mean charges of an element differed by 0.01 e in the median, and by about 0.3 e at most, in perchlorates, where our DFT code's match a calculation with all the electrons."}, "notes": ["A Bader charge is not an oxidation state: in a salt it's usually smaller, and in an alloy it also counts how the atoms share the space.", "Our own script averages the atoms' charges, and gives any maximum of the density on a bond between two like atoms of a non-metal or metalloid to those atoms.", "Electrons between the atoms, as in an electride, count as an atom's unless the density has a maximum there.", "The values leave out spin–orbit coupling."], "structure": {"cell": {"a": 8.132, "b": 3.441, "c": 5.045, "beta": 104.61}, "sites": [["Hg", "2a", 0, 0, 0], ["As", "2a", 0.284, 0, 0.3745], ["P", "2a", 0.7225, 0, 0.6475]], "relaxed_in": "r²SCAN+rVV10", "starting_structure": "a calculated one from the Alexandria database"}, "values": {"mean_charges_e": {"Hg": 0.15, "As": 0.08, "P": -0.23}, "mean_basin_volumes_Å3": {"Hg": 25.1, "As": 21.9, "P": 21.4}}, "ground_state": {"method": "r²SCAN+rVV10", "program": "our DFT code", "energy_above_hull_meV_per_atom": 41, "magnetic_order": "none"}, "run_times": {"this_property": ["Our DFT code, r²SCAN+rVV10 single point with Bader charges (3 atoms, 3,388 k-points): 17 s on 16 vCPUs (AMD EPYC)."]}}